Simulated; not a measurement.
{"series": "Core levels of the products of the adsorption of fluorinating gases on bare W(110)", "what_changes": "the gas", "about": "These values are gathered from the members' own records, and the series may have further members that aren't given here. A pair of members is compared in the methods that have both. The methods disagree on it if two put it in opposite orders, each by more than any stated margin, and it's otherwise too close to tell if one is within that margin. Signs are counted likewise. A percentage is null where the mean size is within the margin. Agreement between methods doesn't show that they're right.", "quantities": [{"quantity": "F 1s binding energy from the Fermi level, in eV", "methods_and_checks": ["Plane-wave PAW DFT in VASP 6.6.1, as the difference of total energies with and without a core hole, corrected on a surface for the hole's periodic images. Each functional takes the same structure, which r²SCAN+rVV10 in our DFT code relaxed, mostly from a learned potential's proposal. Each element's binding energies are tied to one measured line, so the functionals' agreement on their size shows little, and it's their changes between members that test them. The runs have a frozen core, and on our test molecules r²SCAN's 2p shifts of Al, Si, P and S were on average 6 to 7% larger than all-electron PySCF's, by up to 0.6 eV, and some metals' were off by as large a share or more. A small shift whose initial- and final-state parts nearly cancel can be off by a larger one. A member with unlike atoms of an element gives the sort that its note names. Unless the quantity names an element, that atom can be of another element from one member to the next, as the one that binds comes first. Outside metals each face has its own zero, its vacuum level, so a change of binding energy between faces includes that of their potentials, and spectra wouldn't show it as it stands. Members can differ in their site and coverage, and their own records have the known errors."], "members": [{"member": "HF", "note": "1s of F, bonded to 3 W of the surface; its sort is unchecked against measurements", "r²SCAN": 684.83, "RPBE": 684.8, "PBEsol": 684.92}, {"member": "F2", "note": "1s of F, bonded to 2 W of the surface; its sort is unchecked against measurements", "r²SCAN": 684.38, "RPBE": 684.38, "PBEsol": 684.49}, {"member": "NF3", "note": "1s of F, bonded to 3 W of the surface; its sort is unchecked against measurements", "r²SCAN": 685.02, "RPBE": 684.98, "PBEsol": 685.09}, {"member": "SF4", "note": "1s of F, bonded to 3 W of the surface; its sort is unchecked against measurements", "r²SCAN": 684.94, "RPBE": 684.9, "PBEsol": 685.01}, {"member": "SF6", "note": "1s of F, bonded to 3 W of the surface; its sort is unchecked against measurements", "r²SCAN": 684.64, "RPBE": 684.62, "PBEsol": 684.73}, {"member": "ClF3", "note": "1s of F, bonded to 3 W of the surface; its sort is unchecked against measurements", "r²SCAN": 684.79, "RPBE": 684.76, "PBEsol": 684.87}, {"member": "XeF2", "note": "1s of F, bonded to 2 W of the surface; its sort is unchecked against measurements", "r²SCAN": 684.38, "RPBE": 684.39, "PBEsol": 684.5}], "agreement": {"margin": 0.1, "all methods": {"on_each_member's_sign": {"agree": 7, "disagree": 0}, "on_each_pair's_order": {"agree": 17, "disagree": 0, "too_close_to_tell": 4}}, "RPBE against r²SCAN": {"on_each_member's_sign": {"agree": 7, "disagree": 0}, "on_each_pair's_order": {"agree": 17, "disagree": 0, "too_close_to_tell": 4}, "mean_difference": -0.0214, "mean_absolute_difference_as_percent_of_the_mean_size": 0.0, "mean_absolute_difference_in_changes_between_members_as_percent_of_their_mean_size": 7.4}, "PBEsol against r²SCAN": {"on_each_member's_sign": {"agree": 7, "disagree": 0}, "on_each_pair's_order": {"agree": 17, "disagree": 0, "too_close_to_tell": 4}, "mean_difference": 0.09, "mean_absolute_difference_as_percent_of_the_mean_size": 0.0, "mean_absolute_difference_in_changes_between_members_as_percent_of_their_mean_size": 7.4}}}, {"quantity": "shift of the named atom's line from the free molecule's, in eV", "methods_and_checks": ["Plane-wave PAW DFT in VASP 6.6.1, as the difference of total energies with and without a core hole, corrected on a surface for the hole's periodic images. Each functional takes the same structure, which r²SCAN+rVV10 in our DFT code relaxed, mostly from a learned potential's proposal. Each element's binding energies are tied to one measured line, so the functionals' agreement on their size shows little, and it's their changes between members that test them. The runs have a frozen core, and on our test molecules r²SCAN's 2p shifts of Al, Si, P and S were on average 6 to 7% larger than all-electron PySCF's, by up to 0.6 eV, and some metals' were off by as large a share or more. A small shift whose initial- and final-state parts nearly cancel can be off by a larger one. A member with unlike atoms of an element gives the sort that its note names. Unless the quantity names an element, that atom can be of another element from one member to the next, as the one that binds comes first. Outside metals each face has its own zero, its vacuum level, so a change of binding energy between faces includes that of their potentials, and spectra wouldn't show it as it stands. Members can differ in their site and coverage, and their own records have the known errors."], "members": [{"member": "HF", "note": "1s of F, bonded to 3 W of the surface; counted from free HF's F bonded to H; its sort is unchecked against measurements", "r²SCAN": -4.56, "RPBE": -4.83, "PBEsol": -4.47}, {"member": "F2", "note": "1s of F, bonded to 2 W of the surface; counted from free F2's F bonded to F; its sort is unchecked against measurements", "r²SCAN": -7.45, "RPBE": -7.61, "PBEsol": -7.43}, {"member": "NF3", "note": "1s of F, bonded to 3 W of the surface; counted from free NF3's F bonded to N; its sort is unchecked against measurements", "r²SCAN": -4.86, "RPBE": -4.93, "PBEsol": -4.76}, {"member": "SF4", "note": "2p3/2 of S, bonded to 4 W of the surface; counted from free SF4's S bonded to 4 F; its sort is unchecked against measurements", "r²SCAN": -10.59, "RPBE": -10.33, "PBEsol": -10.08}, {"member": "SF6", "note": "2p3/2 of S in FS, bonded to F, and to 3 W of the surface; counted from free SF6's S bonded to 6 F; its sort is unchecked against measurements", "r²SCAN": -12.46, "RPBE": -12.13, "PBEsol": -11.83}, {"member": "ClF3", "note": "2p3/2 of Cl, bonded to 3 W of the surface; counted from free ClF3's Cl bonded to 3 F; its sort is unchecked against measurements", "r²SCAN": -8.24, "RPBE": -8.13, "PBEsol": -7.97}, {"member": "XeF2", "note": "3d5/2 of Xe, bonded to W of the surface; counted from free XeF2's Xe bonded to 2 F; its sort is unchecked against measurements", "r²SCAN": -4.51, "RPBE": -4.53, "PBEsol": -4.45}], "agreement": {"margin": 0.1, "all methods": {"on_each_member's_sign": {"agree": 7, "disagree": 0}, "on_each_pair's_order": {"agree": 19, "disagree": 0, "too_close_to_tell": 2}}, "RPBE against r²SCAN": {"on_each_member's_sign": {"agree": 7, "disagree": 0}, "on_each_pair's_order": {"agree": 19, "disagree": 0, "too_close_to_tell": 2}, "mean_difference": 0.0257, "mean_absolute_difference_as_percent_of_the_mean_size": 2.3, "mean_absolute_difference_in_changes_between_members_as_percent_of_their_mean_size": 7.2}, "PBEsol against r²SCAN": {"on_each_member's_sign": {"agree": 7, "disagree": 0}, "on_each_pair's_order": {"agree": 20, "disagree": 0, "too_close_to_tell": 1}, "mean_difference": 0.24, "mean_absolute_difference_as_percent_of_the_mean_size": 3.2, "mean_absolute_difference_in_changes_between_members_as_percent_of_their_mean_size": 7.4}}}, {"quantity": "shift from the substrate's own line, of a surface atom that the species has changed, in eV", "methods_and_checks": ["Plane-wave PAW DFT in VASP 6.6.1, as the difference of total energies with and without a core hole, corrected on a surface for the hole's periodic images. Each functional takes the same structure, which r²SCAN+rVV10 in our DFT code relaxed, mostly from a learned potential's proposal. Each element's binding energies are tied to one measured line, so the functionals' agreement on their size shows little, and it's their changes between members that test them. The runs have a frozen core, and on our test molecules r²SCAN's 2p shifts of Al, Si, P and S were on average 6 to 7% larger than all-electron PySCF's, by up to 0.6 eV, and some metals' were off by as large a share or more. A small shift whose initial- and final-state parts nearly cancel can be off by a larger one. A member with unlike atoms of an element gives the sort that its note names. Unless the quantity names an element, that atom can be of another element from one member to the next, as the one that binds comes first. Outside metals each face has its own zero, its vacuum level, so a change of binding energy between faces includes that of their potentials, and spectra wouldn't show it as it stands. Members can differ in their site and coverage, and their own records have the known errors."], "members": [{"member": "HF", "note": "4f7/2 of surface W bonded to 10 W, and to F of the species; its sort is unchecked against measurements", "r²SCAN": -0.05, "RPBE": -0.05, "PBEsol": -0.04}, {"member": "F2", "note": "4f7/2 of surface W bonded to 10 W, and to F of the species; its sort is unchecked against measurements", "r²SCAN": 0.03, "RPBE": 0.04, "PBEsol": 0.05}, {"member": "NF3", "note": "4f7/2 of surface W bonded to 10 W, and to N of the species; its sort is unchecked against measurements", "r²SCAN": -0.08, "RPBE": -0.09, "PBEsol": -0.08}, {"member": "SF4", "note": "4f7/2 of surface W bonded to 10 W, and to 2 F of the species; its sort is unchecked against measurements", "r²SCAN": 0.13, "RPBE": 0.12, "PBEsol": 0.13}, {"member": "SF6", "note": "4f7/2 of surface W bonded to 10 W, and to F of the species; the mean of 5 at -0.04 and 2 at 0.40 in r²SCAN; its sort is unchecked against measurements", "r²SCAN": 0.09, "RPBE": 0.07, "PBEsol": 0.08}, {"member": "ClF3", "note": "4f7/2 of surface W bonded to 10 W, and to F of the species; its sort is unchecked against measurements", "r²SCAN": -0.02, "RPBE": -0.02, "PBEsol": -0.01}, {"member": "XeF2", "note": "4f7/2 of surface W bonded to 10 W, and to F of the species; its sort is unchecked against measurements", "r²SCAN": 0.01, "RPBE": 0.01, "PBEsol": 0.02}], "agreement": {"margin": 0.1, "all methods": {"on_each_member's_sign": {"agree": 1, "disagree": 0, "too_close_to_tell": 6}, "on_each_pair's_order": {"agree": 7, "disagree": 0, "too_close_to_tell": 14}}, "RPBE against r²SCAN": {"on_each_member's_sign": {"agree": 1, "disagree": 0, "too_close_to_tell": 6}, "on_each_pair's_order": {"agree": 7, "disagree": 0, "too_close_to_tell": 14}, "mean_difference": -0.00429, "mean_absolute_difference_as_percent_of_the_mean_size": null, "mean_absolute_difference_in_changes_between_members_as_percent_of_their_mean_size": null}, "PBEsol against r²SCAN": {"on_each_member's_sign": {"agree": 1, "disagree": 0, "too_close_to_tell": 6}, "on_each_pair's_order": {"agree": 7, "disagree": 0, "too_close_to_tell": 14}, "mean_difference": 0.00571, "mean_absolute_difference_as_percent_of_the_mean_size": null, "mean_absolute_difference_in_changes_between_members_as_percent_of_their_mean_size": null}}}, {"quantity": "S 2p3/2 binding energy from the Fermi level, in eV", "methods_and_checks": ["Plane-wave PAW DFT in VASP 6.6.1, as the difference of total energies with and without a core hole, corrected on a surface for the hole's periodic images. Each functional takes the same structure, which r²SCAN+rVV10 in our DFT code relaxed, mostly from a learned potential's proposal. Each element's binding energies are tied to one measured line, so the functionals' agreement on their size shows little, and it's their changes between members that test them. The runs have a frozen core, and on our test molecules r²SCAN's 2p shifts of Al, Si, P and S were on average 6 to 7% larger than all-electron PySCF's, by up to 0.6 eV, and some metals' were off by as large a share or more. A small shift whose initial- and final-state parts nearly cancel can be off by a larger one. A member with unlike atoms of an element gives the sort that its note names. Unless the quantity names an element, that atom can be of another element from one member to the next, as the one that binds comes first. Outside metals each face has its own zero, its vacuum level, so a change of binding energy between faces includes that of their potentials, and spectra wouldn't show it as it stands. Members can differ in their site and coverage, and their own records have the known errors."], "members": [{"member": "SF4", "note": "2p3/2 of S, bonded to 4 W of the surface; its sort is unchecked against measurements", "r²SCAN": 161.9, "RPBE": 161.98, "PBEsol": 162.06}, {"member": "SF6", "note": "2p3/2 of S in FS, bonded to F, and to 3 W of the surface; its sort is unchecked against measurements", "r²SCAN": 162.71, "RPBE": 162.75, "PBEsol": 162.82}], "agreement": {"margin": 0.1, "all methods": {"on_each_member's_sign": {"agree": 2, "disagree": 0}, "on_each_pair's_order": {"agree": 1, "disagree": 0}}, "RPBE against r²SCAN": {"on_each_member's_sign": {"agree": 2, "disagree": 0}, "on_each_pair's_order": {"agree": 1, "disagree": 0}, "mean_difference": 0.06, "mean_absolute_difference_as_percent_of_the_mean_size": 0.0, "mean_absolute_difference_in_changes_between_members_as_percent_of_their_mean_size": 4.9}, "PBEsol against r²SCAN": {"on_each_member's_sign": {"agree": 2, "disagree": 0}, "on_each_pair's_order": {"agree": 1, "disagree": 0}, "mean_difference": 0.135, "mean_absolute_difference_as_percent_of_the_mean_size": 0.1, "mean_absolute_difference_in_changes_between_members_as_percent_of_their_mean_size": 6.2}}}]}